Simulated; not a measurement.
{"formula": "Ca2Zn6In", "space_group": "P-3m1", "property": "Bader charges", "method": {"name": "r²SCAN, with Bader's analysis of the density", "program": "our DFT code", "known_error": "In our tests on over 100 crystals, our DFT code's and VASP's mean charges of an element differed by 0.01 e in the median, and by about 0.3 e at most, in perchlorates, where our DFT code's match a calculation with all the electrons."}, "notes": ["A Bader charge is not an oxidation state: in a salt it's usually smaller, and in an alloy it also counts how the atoms share the space.", "Our own script averages the atoms' charges, and gives any maximum of the density on a bond between two like atoms of a non-metal or metalloid to those atoms.", "Electrons between the atoms, as in an electride, count as an atom's unless the density has a maximum there."], "structure": {"cell": {"a": 5.784, "c": 6.016}, "sites": [["Ca", "2d", "1/3", "2/3", 0.1479], ["Zn", "6i", 0.1833, 0.8167, 0.6473], ["In", "1a", 0, 0, 0]], "relaxed_in": "r²SCAN", "starting_structure": "a calculated one from the Alexandria database"}, "values": {"mean_charges_e": {"Ca": 1.36, "Zn": -0.35, "In": -0.62}, "mean_basin_volumes_Å3": {"Ca": 14.6, "Zn": 19.5, "In": 28.4}}, "ground_state": {"method": "r²SCAN", "program": "our DFT code", "energy_above_hull_meV_per_atom": 56, "magnetic_order": "none"}, "run_times": {"this_property": ["Our DFT code, r²SCAN single point with Bader charges (9 atoms, 600 k-points): 22 s on 4 vCPUs (AMD EPYC)."]}}